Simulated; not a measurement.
{"formula": "SnI2O6F2", "space_group": "P2_1", "property": "electric field gradients and quadrupole couplings", "method": {"name": "r²SCAN+rVV10", "program": "dft", "known_error": "In our tests on 74 crystals, 83 quadrupole couplings of various elements lay typically 10% from the measured ones, and within 25% four times in five, though small ones can be far off."}, "notes": ["The gradients are for atoms at rest. Vzz is the tensor's principal value of largest size. A coupling is the size of eQVzz/h, for the isotope's tabulated quadrupole moment Q (Stone, IAEA, INDC(NDS)-0833, 2021). A site's number counts its element's sites in the structure's order.", "Spin–orbit coupling is left out, which can move the gradients at and beside Sn and I. In our tests it moved some heavy elements' by next to nothing, and Bi's in Bi₂Se₃ by over half.", "The remaining notes are on the crystal's structure and ground state.", "The gap in r²SCAN+rVV10 is typically 20 to 30% too narrow, by our tests."], "values": {"sites": {"Sn": {"Vzz_1e21_V_per_m2": -3.3, "asymmetry": 0.5}, "I1": {"Vzz_1e21_V_per_m2": -61.5, "asymmetry": 0.11, "Vzz_axis": "at 44° to its shortest bond (to O)", "isotope": "127I", "quadrupole_coupling_size_MHz": 1024, "highest_NQR_line_MHz": 306}, "I2": {"Vzz_1e21_V_per_m2": -62.4, "asymmetry": 0.13, "Vzz_axis": "at 41° to its shortest bond (to O)", "isotope": "127I", "quadrupole_coupling_size_MHz": 1037, "highest_NQR_line_MHz": 310}, "O1": {"Vzz_1e21_V_per_m2": 14.3, "asymmetry": 0.27, "isotope": "17O", "quadrupole_coupling_size_MHz": 8.85, "highest_NQR_line_MHz": 2.62}, "O2": {"Vzz_1e21_V_per_m2": 14.9, "asymmetry": 0.25, "isotope": "17O", "quadrupole_coupling_size_MHz": 9.22, "highest_NQR_line_MHz": 2.73}, "O3": {"Vzz_1e21_V_per_m2": 15.1, "asymmetry": 0.38, "isotope": "17O", "quadrupole_coupling_size_MHz": 9.36, "highest_NQR_line_MHz": 2.73}, "O4": {"Vzz_1e21_V_per_m2": 13.4, "asymmetry": 0.32, "isotope": "17O", "quadrupole_coupling_size_MHz": 8.31, "highest_NQR_line_MHz": 2.44}, "O5": {"Vzz_1e21_V_per_m2": 15.2, "asymmetry": 0.36, "isotope": "17O", "quadrupole_coupling_size_MHz": 9.39, "highest_NQR_line_MHz": 2.75}, "O6": {"Vzz_1e21_V_per_m2": 15.5, "asymmetry": 0.16, "isotope": "17O", "quadrupole_coupling_size_MHz": 9.61, "highest_NQR_line_MHz": 2.87}, "F1": {"Vzz_1e21_V_per_m2": 11.5, "asymmetry": 0.35}, "F2": {"Vzz_1e21_V_per_m2": 10.6, "asymmetry": 0.51}}}, "structure": {"cell": {"a": 5.421, "b": 9.868, "c": 6.157, "beta": 104.79}, "sites": [["Sn", "2a", 0.1947, 0, 0.289], ["I", "2a", 0.1966, 0.3885, 0.358], ["I", "2a", 0.4115, 0.619, 0.0592], ["O", "2a", 0.0512, 0.8741, 0.4869], ["O", "2a", 0.1393, 0.5667, 0.2856], ["O", "2a", 0.1402, 0.607, 0.8092], ["O", "2a", 0.3463, 0.1349, 0.1058], ["O", "2a", 0.4628, 0.4025, 0.6116], ["O", "2a", 0.4769, 0.4412, 0.1241], ["F", "2a", 0.0978, 0.8634, 0.0479], ["F", "2a", 0.2931, 0.1363, 0.5338]], "relaxed_in": "r²SCAN+rVV10", "starting_structure": "a measured one from the Crystallography Open Database"}, "ground_state": {"method": "r²SCAN+rVV10", "program": "dft", "energy_above_hull_meV_per_atom": 0, "magnetic_order": "none"}, "notes_on_the_results": {"notes": ["By Löwdin's projections, I1's p orbital along the axis of Vzz holds 1.13 electrons, and the two across it 0.81 each on average; I2's p orbital along the axis of Vzz holds 1.14 electrons, and the two across it 0.81 each on average. These counts move charge from anions to cations, so they compare only between sites with like neighbours, and to about 0.03 electron. In our tests such counts followed large changes of a gradient, but not always those of about 10%."]}, "run_times": {"this_property": ["r²SCAN+rVV10 single point with electric field gradients (22 atoms, 126 k-points): 26 s on 16 vCPUs (AMD EPYC).", "r²SCAN+rVV10 single point (22 atoms, 126 k-points): 29 s on 16 vCPUs (AMD EPYC).", "Together these used 15 vCPU-minutes."]}}